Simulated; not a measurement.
{"formula": "CoGa2Al6", "space_group": "P-62m", "property": "orbital make-up of the electronic states", "method": {"name": "r²SCAN, with Löwdin's projections of the states", "program": "our DFT code", "known_error": "In our tests on 61 crystals, our DFT code and VASP agreed within 0.05 eV on a centre and 1 point on a share nine times in ten, but another choice of orbitals often changes a share by 10 to 60% of itself, and typically moves a centre by 0.1 eV, or by 0.3 for an early metal's d and 0.7 for a metal's p."}, "notes": ["Our DFT code projects the states on free atoms' orbitals, made orthogonal by Löwdin's method, and our own script averages over energy, so counts and shares are approximate.", "A shell's centre is the mean energy of the middle 80% of its filled states, over all its element's atoms, and its marks are the means around their 10% and 90% points. Its count includes its share of the bonds, so a formally empty shell has one too.", "Energies are from the Fermi level, and states are counted down to −12 eV, or −17 for Ga 4s, Ga 4p and Al 3p. A shell may have gaps between its marks, so its centre is a mean and needn't be a level. Weight in a distant band can pull a mark far out, and the centre too.", "Densities of states are of both spins, and are converged to about 5%, except beside narrow peaks and in dips. Those at the Fermi level are averaged over about 0.1 eV, so beside a steep edge they take in its tail.", "The rest of the states lies in shells that aren't named, such as most elements' outer s, or in no orbital, as between the atoms. Most metals' empty p shells aren't projected on, so their neighbours' counts and shares take in part of that weight.", "The remaining notes are on the crystal's structure and ground state.", "r²SCAN puts the magnetic metals Cr, Fe and Co too low in energy beside many of their compounds, so one that has been made can seem unstable, most of all where that element is among its competing phases."], "values": {"filled_shells": {"Co 3d": {"electrons_per_atom": 8.1, "centre_eV": -1.97, "lower_mark_eV": -3.5, "upper_mark_eV": -0.8}, "Ga 4s": {"electrons_per_atom": 1.1, "centre_eV": -6.41, "lower_mark_eV": -10.2, "upper_mark_eV": -2.2}, "Ga 4p": {"electrons_per_atom": 2.4, "centre_eV": -3.54, "lower_mark_eV": -8.2, "upper_mark_eV": -0.7}, "Al 3p": {"electrons_per_atom": 2.0, "centre_eV": -4.33, "lower_mark_eV": -9.0, "upper_mark_eV": -0.8}}, "states_at_the_fermi_level_per_eV_per_atom": 0.26, "mean_states_per_eV_per_atom_in_ranges_from_the_fermi_level": {"−1.5 to 0 eV": 0.51, "−0.3 to 0 eV": 0.38, "0 to 0.3 eV": 0.24, "0 to 1.5 eV": 0.29}, "shares_at_the_fermi_level_percent": {"Al 3p": 42, "Ga 4p": 18, "Co 3d": 16, "Ga 4s": 2, "the rest": 22}, "states_at_the_fermi_level_per_eV_per_atom_of_its_element": {"Co 3d": 0.38, "Ga 4s": 0.02, "Ga 4p": 0.21, "Al 3p": 0.17}}, "structure": {"cell": {"a": 6.789, "c": 3.526}, "sites": [["Co", "1a", 0, 0, 0], ["Ga", "2d", "1/3", "2/3", 0.5], ["Al", "3f", 0.3628, 0, 0], ["Al", "3g", 0.755, 0, 0.5]], "relaxed_in": "r²SCAN", "starting_structure": "a calculated one from the Alexandria database"}, "ground_state": {"method": "r²SCAN", "program": "our DFT code", "energy_above_hull_meV_per_atom": 54, "magnetic_order": "none"}, "notes_on_the_results": {"notes": ["Within 1.5 eV of the Fermi level the density of states, per eV and atom and averaged over about 0.1 eV, is highest (0.84) at −1.05 eV. It stays above half of that from −1.33 to −0.53 eV. Within 1.5 eV of the Fermi level it is lowest (0.20) at +0.65 eV."]}, "run_times": {"this_property": ["Our DFT code, r²SCAN single point with density of states (9 atoms, 360 k-points, 2,299-point k-mesh for the density of states): 40 s on 4 vCPUs (AMD EPYC)."]}}